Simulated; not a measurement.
{"formula": "Cu4Au5Zn", "space_group": "P4/mmm", "property": "Bader charges", "method": {"name": "r²SCAN, with Bader's analysis of the density", "program": "our DFT code", "known_error": "In our tests on over 100 crystals, our DFT code's and VASP's mean charges of an element differed by 0.01 e in the median, and by about 0.3 e at most, in perchlorates, where our DFT code's match a calculation with all the electrons."}, "notes": ["Sites are numbered by element in the order of the structure's list, and are given only where an element's atoms differ by 0.05 e or more.", "A Bader charge is not an oxidation state: in a salt it's usually smaller, and in an alloy it also counts how the atoms share the space.", "Our own script averages the atoms' charges, and gives any maximum of the density on a bond between two like atoms of a non-metal or metalloid to those atoms.", "Electrons between the atoms, as in an electride, count as an atom's unless the density has a maximum there.", "The values leave out spin–orbit coupling."], "values": {"mean_charges_e": {"Cu": 0.37, "Au": -0.42, "Zn": 0.62}, "charges_of_unlike_sites_e": {"Au1": -0.37, "Au2": -0.38, "Au3": -0.48}, "mean_basin_volumes_Å3": {"Cu": 10.9, "Au": 18.5, "Zn": 11.2}}, "structure": {"cell": {"a": 2.942, "c": 17.019}, "sites": [["Cu", "2g", 0, 0, 0.0988], ["Cu", "2g", 0, 0, 0.296], ["Au", "1c", 0.5, 0.5, 0], ["Au", "2h", 0.5, 0.5, 0.1976], ["Au", "2h", 0.5, 0.5, 0.3966], ["Zn", "1b", 0, 0, 0.5]], "relaxed_in": "r²SCAN", "starting_structure": "a calculated one from the Alexandria database"}, "ground_state": {"method": "r²SCAN", "program": "our DFT code", "energy_above_hull_meV_per_atom": 7, "magnetic_order": "none"}, "run_times": {"this_property": ["Our DFT code, r²SCAN single point with Bader charges (10 atoms, 576 k-points): 33 s on 4 vCPUs (AMD EPYC)."]}}